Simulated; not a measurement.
{"formula": "Cd5SeS4", "space_group": "R3m", "property": "point defect", "of": {"defect": "interstitial Se"}, "method": {"name": "r²SCAN+rVV10 supercell at one k-point, searched from several starting structures in PBEsol, corrected for its size, and set against HSE06's band edges", "program": "VASP 6.6.1, with our DFT code for the band edges and the permittivity, and pydefect 0.10.1 for the correction", "known_error": "This sort of defect wasn't checked systematically, but donors' levels deeper than 0.1 eV were 0.4 eV from measured ones on average, and anion vacancies' 0.6 eV; formation energies were 0.5 eV off for Schottky and Frenkel pairs, nearly all in halides, and a like calculation of neutral oxygen vacancies was 0.8 eV off."}, "notes": ["Charges from +2 to −2 were calculated, in a supercell of 70 atoms whose images lie 11.0 Å apart. There, at one k-point, VASP relaxed 22 defect structures with PBEsol, and then, with r²SCAN+rVV10, the best at each charge that the defect held. A relaxation stops, often at its first step in the second functional, once it is predicted to gain under 4 meV more in the first or 8 meV in the second, and that gain is counted. One that runs out of steps may have up to 50 meV left. The size correction (after Kumagai and Oba) uses a static permittivity of 9.1 to 9.2 by axis.", "The remaining notes are on the crystal's structure and ground state.", "The gap in r²SCAN+rVV10 is typically 20 to 30% too narrow, by our tests."], "caution": "Some of these results are doubtful; see the notes after them.", "structure": {"cell": {"a": 4.171, "c": 51.133}, "sites": [["Cd", "3a", 0, 0, 0], ["Cd", "3a", 0, 0, 0.1965], ["Cd", "3a", 0, 0, 0.3987], ["Cd", "3a", 0, 0, 0.5955], ["Cd", "3a", 0, 0, 0.7976], ["Se", "3a", 0, 0, 0.6471], ["S", "3a", 0, 0, 0.0494], ["S", "3a", 0, 0, 0.2461], ["S", "3a", 0, 0, 0.4483], ["S", "3a", 0, 0, 0.8472]], "relaxed_in": "r²SCAN+rVV10", "starting_structure": "a calculated one from the Alexandria database"}, "values": {"host_band_gap_eV": 1.71, "stable_charges": [2, 1, 0], "transition_levels": [{"charges": "+2/+1", "above_valence_band_eV": 0.05, "below_conduction_band_eV": 1.66}, {"charges": "+1/0", "above_valence_band_eV": 0.34, "below_conduction_band_eV": 1.37}], "formation_energy_with_fermi_level_at_valence_band_top_eV": {"+2": 1.34, "+1": 1.4, "0": 1.74, "-1": 4.27}, "formation_energy_with_fermi_level_in_mid_gap_eV": 1.74, "growth_for_these_energies": {"favours_the_defect": "most", "chemical_potentials_from_elements_at_0_K_eV": {"Se": 0.0}, "in_equilibrium_with": ["the phases into which the crystal would decompose, in its place", "elemental Se"]}, "opposite_growth": {"chemical_potentials_from_elements_at_0_K_eV": {"Se": -1.45}, "in_equilibrium_with": ["the phases into which the crystal would decompose, in its place", "elemental Cd", "solid CdS from the Materials Project"], "adds_to_formation_energy_eV": 1.45}, "unpaired_electrons": {"+2": 0, "+1": 1, "0": 0}, "capture_of_a_carrier": {"charge_before": 1, "captures": "electron", "zero_phonon_line_eV": 1.37, "relaxation_energy_eV": 0.37, "mean_phonon_energy_meV": 24, "huang_rhys_factor": 15.1, "classical_barrier_to_nonradiative_capture_eV": 0.69, "emission_peak_if_radiative_eV": 1.0, "emission_width_at_300_K_eV": 0.33}}, "ground_state": {"method": "r²SCAN+rVV10", "program": "our DFT code", "energy_above_hull_meV_per_atom": 7, "magnetic_order": "none"}, "notes_on_the_results": {"notes": ["Aligned by the mean electrostatic potential, HSE06's valence-band top lies 0.30 eV below r²SCAN+rVV10's, and its conduction-band bottom 0.26 eV above r²SCAN+rVV10's, whose gap is 1.15 eV with the supercell's settings. Unless it is said below, a deep level stays put while those edges move, so its depth changes by that edge's shift.", "At a charge of 0, it has 1 S at 2.24 Å and 2 Cd at 2.60 to 2.66 Å, and one S atom has moved 1.3 Å away from it. At a charge of +1, with one unpaired electron and 67% of the atoms' spin on one S and one Se, it has 1 S at 2.17 Å, and one S atom has moved 1.4 Å away from it. At a charge of +2, it has 3 Se at 2.49 to 2.63 Å and 3 Cd at 2.85 to 2.94 Å.", "These energies put the crystal 7 meV per atom above its competing phases, which is within the functional's error, so the chemical potentials are those at which those phases coexist.", "At a charge of +1 the defect can capture an electron from the conduction-band bottom, which frees 1.37 eV. The atoms then move, by 4.5 amu^½ Å in mass-weighted distance, and give 0.37 eV to phonons, so the emission peaks at 1.00 eV. Of that relaxation, 0.09 eV is the correction for the cell's size, mostly for the ions' polarisation beyond it. The motion and its forces are only those within the cell. By the forces that set off that motion, the phonons' mean energy is 24 meV, and so the Huang–Rhys factor is 15. That makes the band 0.22 eV wide at half its height in the cold, and 0.33 eV at 300 K. The two states' parabolas cross 0.69 eV up, which is the classical barrier to capture without light. Any error in HSE06's gap passes into these energies. Stiff modes rule the phonons' mean energy, so the Huang–Rhys factor is a lower bound. In our tests in GaN, this method's emission peaks were 0.15 to 0.9 eV too low.", "So near the valence-band top, and at so high a charge, (+2/+1) may not lie in the gap at all, given the error of the correction for the cell's size.", "With the Fermi level at the valence-band top, the formation energy is 6.74 eV at a charge of −2. By these runs that charge is never stable, and in a larger cell the defect may not keep it.", "The level (+2/+1) lies inside r²SCAN's own valence band, and would leave the gap if it moved with that edge to HSE06's. The level (+2/+1) lies so near the valence-band top that the charge +2 may not be stable. Each charge's spin was chosen in PBEsol, at a k-point that splits degenerate levels, so a higher one may be the true one. Only a few of its possible places were calculated, so a lower one may have been missed. Only the nearest neighbours are listed, so longer bonds may be left out."]}, "run_times": {"this_property": ["Our DFT code, r²SCAN single point, 2 runs (10 atoms): 5 s (49 k-points) and 12 s (196 k-points) on 4 vCPUs (Intel Xeon).", "Our DFT code, r²SCAN single point with band energies, 3 runs (10 atoms): from 11 s (100 k-points, bands at 4 k-points) to 26 s (49 k-points, bands at 3 k-points) on 4 vCPUs (Intel Xeon), summing to 53 s.", "Our DFT code, HSE06 single point (10 atoms, 100 k-points): 60 s on 16 vCPUs (Intel Xeon).", "Our DFT code, r²SCAN DFPT Γ-point phonons, permittivity and Born charges with their ground state (10 atoms, 121 k-points, 864-point k-mesh for the field's response in a reduced basis): 24 min on 16 vCPUs (Intel Xeon).", "pydefect, finite-size charge corrections, 19 runs: 2 to 4 s each on 4 vCPUs (Intel Xeon), summing to 49 s.", "Its runs, timed or not, include those on the perfect crystal, and any on an element, but not those behind its hull of competing phases."]}}